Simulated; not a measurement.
{"formula": "ZnS", "space_group": "P3m1", "property": "spin–orbit splittings at the band edges", "method": {"name": "r²SCAN with spin–orbit coupling", "program": "dft", "known_error": "In our tests on 11 semiconductors with no atom heavier than tellurium, r²SCAN's split-off energies were typically 5% under the measured ones (in Carrier and Wei, arXiv:cond-mat/0403409), while its gaps are usually too narrow, and its spin splittings have had only one test against measurement (Sakano et al., arXiv:1205.3005)."}, "notes": ["The bands, and so the gap, were made self-consistent with spin–orbit coupling, with no atom moved.", "The remaining notes are on the crystal's structure and ground state.", "The gap in r²SCAN is typically 20 to 30% too narrow, by our tests."], "structure": {"cell": {"a": 3.81, "c": 74.732}, "sites": [["Zn", "1a", 0, 0, 0], ["Zn", "1a", 0, 0, 0.0834], ["Zn", "1a", 0, 0, 0.2083], ["Zn", "1a", 0, 0, 0.2917], ["Zn", "1a", 0, 0, 0.4166], ["Zn", "1a", 0, 0, 0.5833], ["Zn", "1a", 0, 0, 0.75], ["Zn", "1a", 0, 0, 0.8334], ["Zn", "1b", "1/3", "2/3", 0.0417], ["Zn", "1b", "1/3", "2/3", 0.1667], ["Zn", "1b", "1/3", "2/3", 0.3333], ["Zn", "1b", "1/3", "2/3", 0.4583], ["Zn", "1b", "1/3", "2/3", 0.5417], ["Zn", "1b", "1/3", "2/3", 0.6666], ["Zn", "1b", "1/3", "2/3", 0.7917], ["Zn", "1b", "1/3", "2/3", 0.9167], ["Zn", "1c", "2/3", "1/3", 0.125], ["Zn", "1c", "2/3", "1/3", 0.25], ["Zn", "1c", "2/3", "1/3", 0.375], ["Zn", "1c", "2/3", "1/3", 0.5], ["Zn", "1c", "2/3", "1/3", 0.6249], ["Zn", "1c", "2/3", "1/3", 0.7083], ["Zn", "1c", "2/3", "1/3", 0.875], ["Zn", "1c", "2/3", "1/3", 0.9584], ["S", "1a", 0, 0, 0.0522], ["S", "1a", 0, 0, 0.1771], ["S", "1a", 0, 0, 0.2605], ["S", "1a", 0, 0, 0.3854], ["S", "1a", 0, 0, 0.5521], ["S", "1a", 0, 0, 0.7187], ["S", "1a", 0, 0, 0.8021], ["S", "1a", 0, 0, 0.9688], ["S", "1b", "1/3", "2/3", 0.0104], ["S", "1b", "1/3", "2/3", 0.1354], ["S", "1b", "1/3", "2/3", 0.3021], ["S", "1b", "1/3", "2/3", 0.427], ["S", "1b", "1/3", "2/3", 0.5104], ["S", "1b", "1/3", "2/3", 0.6353], ["S", "1b", "1/3", "2/3", 0.7604], ["S", "1b", "1/3", "2/3", 0.8854], ["S", "1c", "2/3", "1/3", 0.0938], ["S", "1c", "2/3", "1/3", 0.2187], ["S", "1c", "2/3", "1/3", 0.3438], ["S", "1c", "2/3", "1/3", 0.4687], ["S", "1c", "2/3", "1/3", 0.5937], ["S", "1c", "2/3", "1/3", 0.6771], ["S", "1c", "2/3", "1/3", 0.8438], ["S", "1c", "2/3", "1/3", 0.9272]], "relaxed_in": "r²SCAN", "starting_structure": "a calculated one from the Materials Project"}, "values": {"r²SCAN_gap_without_the_coupling_eV": 2.72, "r²SCAN_gap_with_the_coupling_eV": 2.7, "valence_top_at": "Γ", "conduction_bottom_at": "Γ", "valence_spin_splitting_meV": 0, "valence_spin_splitting_coefficient_α_eV_Å": "under 0.05", "conduction_spin_splitting_meV": 0, "conduction_spin_splitting_coefficient_α_eV_Å": "under 0.05"}, "measured": ["Measured on ZnS (zinc blende, F-43m): band gap 3.68 eV (direct, bulk).", "Measured on ZnS (phase not stated): band gap 3.8 eV (direct).", "Measured on ZnS (phase not stated): band gap 3.66 eV (300 K)."], "ground_state": {"method": "r²SCAN", "program": "dft", "energy_above_hull_meV_per_atom": 0, "magnetic_order": "none"}, "notes_on_the_results": {"notes": ["Without the coupling, the conduction edge at Γ has three levels within 134 meV. With it, the second pair of levels there lies 133 meV higher than the first, and the third 134 meV higher. The closest fit to one threefold level has a split-off energy of under 1 meV. That doesn't count as a value, since unrelated levels can fit so small an energy by chance.", "Without the coupling, the valence edge isn't a threefold level that lies clear of the other bands, so it gets no split-off energy.", "Spins at the valence edge: the band's two branches lie within 1 meV of each other. Near Γ they have no splitting that is linear in k, or one with a coefficient under 0.05 eV Å.", "Spins at the conduction edge: the band's two branches lie within 1 meV of each other. Near Γ they have no splitting that is linear in k, or one with a coefficient under 0.05 eV Å."]}, "run_times": {"this_property": ["r²SCAN+SOC single point with band energies (48 atoms, 36 k-points, with a search for the band edges over many further k-points): 3.0 min on 16 vCPUs (AMD EPYC)."]}}